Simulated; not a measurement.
{"material": "amorphous Si₈₆Ca₁₄ oxynitride with 64% N", "family": "silicate glasses and oxynitrides", "design": {"base": "Si", "second": "Ca", "second_percent": 14, "third": null, "third_percent": 0, "fourth": null, "fourth_percent": 0, "nitrogen": 64}, "nominal_atomic_percent": {"Ca": 5.81, "N": 37.43, "O": 21.06, "Si": 35.7}, "method": "One cell of this glass, which learned potentials quenched from the melt and DFT then relaxed. One cell's values scatter about the glass's. Springs kept the hot anions from pairing. So fast a quench leaves more disorder than a real glass has, and the composition may really crystallise or unmix. VASP then calculated the cells in r²SCAN+rVV10 at one k-point, without spin. A cell counts as relaxed if no force is over 0.15 eV/Å. A learned potential proposes how the ions follow a strain or a field, and directions in which it slides are pinned. That can leave one cell's modulus a fifth too high. The moduli are Voigt's averages, an upper bound. Neighbours are counted within 1.32 times the cation's usual distance to its three nearest anions, and their means are over the cations. The mean bond length averages each kind of bond's median. The formation energy is from the elements' crystals and molecules, whose runs had their own cutoff and k-meshes, with no correction. The electrons' responses are plain r²SCAN's. The spectrum is of independent electrons on a finer mesh, with the empty bands raised by HSE06's shift. Tauc's line is fitted where α is 30,000 to 200,000 per cm, and no gap is given where it ends well below the cells' lowest transitions. The index is at 633 nm, from ε∞ in a finite field, with that spectrum's dispersion.", "check_against_measurements": {"summary": "Against measurements on dense films and bulk glasses of oxides and oxynitrides, this method's mean error, and its root-mean-square error in a change, were: density 1% low and 5% (45 cases); Young's modulus 18% low and 21% (29 cases); index 1% high and 3% (34 cases); dielectric constant κ 3% low and 37% (76 cases); Tauc gap 13% low and 23% (31 cases, and 1 with no value). Over amorphous materials of all sorts, they were 1% high and 2% for 50 bond lengths, and 1% high and 13% for 53 coordination numbers. No formation energy or thermal conductivity was compared.", "properties": {"density": {"bar": "met", "least_change_taken_as_resolved": "12%"}, "Young's modulus": {"bar": "missed, with an error in a change of 21% (23% among films), against a bar of 11% and 64% for predicting no change", "least_change_taken_as_resolved": "26%"}, "refractive index": {"bar": "missed, with an error in a change of 4.1% among films, against a bar of 3.5% and 19% for predicting no change", "least_change_taken_as_resolved": "7%"}, "dielectric constant κ": {"bar": "missed, with an error in a change of 37% (45% among films), against a bar of 15% and 90% for predicting no change", "least_change_taken_as_resolved": "45%"}, "Tauc gap": {"bar": "missed, with an error in a change of 23%, against a bar of 9% and 39% for predicting no change", "least_change_taken_as_resolved": "26%"}, "mean bond length": {"bar": "missed, with an error in a change of 2.7% among films, against a bar of 2% and 22% for predicting no change", "least_change_taken_as_resolved": "4%"}, "mean coordination number": {"bar": "missed, with an error in a change of 13% (15% among films), against a bar of 10% and 69% for predicting no change", "least_change_taken_as_resolved": "17%"}}}, "atoms_in_the_cell": {"Ca": 6, "N": 38, "O": 21, "Si": 36}, "density_g_per_cm3": 2.901, "youngs_modulus_gpa": 170.886, "mean_coordination": 4.31, "mean_bond_length_angstrom": 1.879, "formation_energy_ev_per_atom": -1.777, "static_dielectric_constant": 8.804, "refractive_index": 1.871, "tauc_gap_ev": 5.002, "bulk_modulus_gpa": 113.346, "shear_modulus_gpa": 68.424, "electronic_dielectric_constant": 3.416, "hse06_gap_between_levels_at_gamma_ev": 4.358, "failures": [], "structure_from_the_learned_potential": {"cubic_cell_side_angstrom": 10.687, "positions_angstrom": {"Ca": [[0.03, 8.322, 5.346], [3.143, 1.897, 9.755], [1.416, 0.642, 4.298], [4.865, 8.93, 9.002], [8.827, 6.879, 10.11], [5.608, 5.284, 10.167]], "N": [[8.578, 4.173, 6.227], [2.891, 6.377, 2.258], [5.987, 0.373, 3.14], [1.881, 8.776, 1.507], [9.647, 1.865, 4.988], [6.936, 10.584, 8.602], [1.464, 5.899, 7.904], [0.073, 1.366, 2.571], [5.765, 4.436, 7.443], [10.304, 4.969, 3.868], [7.949, 2.301, 2.544], [8.536, 10.648, 3.921], [7.616, 5.106, 3.447], [3.314, 0.064, 8.206], [8.929, 9.376, 9.472], [0.679, 10.388, 8.797], [2.388, 8.129, 7.788], [6.224, 4.213, 1.623], [4.268, 8.908, 1.052], [6.682, 8.434, 10.486], [6.775, 8.97, 5.014], [9.235, 10.261, 6.755], [2.952, 3.508, 8.14], [7.7, 0.277, 0.798], [8.806, 6.885, 5.332], [9.241, 4.459, 1.105], [5.115, 1.76, 7.552], [10.185, 7.144, 1.881], [1.207, 10.372, 6.333], [2.792, 6.559, 10.438], [1.89, 6.406, 5.066], [0.984, 4.686, 1.179], [4.383, 2.603, 3.181], [0.707, 3.944, 6.276], [0.321, 7.747, 9.765], [3.984, 8.095, 4.366], [4.635, 5.326, 3.88], [3.691, 3.939, 0.653]], "O": [[5.73, 6.699, 1.718], [4.011, 0.742, 5.257], [7.819, 5.264, 8.856], [4.883, 9.5, 6.651], [0.344, 4.043, 9.24], [2.218, 4.013, 3.966], [7.587, 2.669, 8.302], [0.199, 2.102, 0.04], [10.561, 9.999, 0.754], [6.968, 8.715, 2.446], [2.193, 0.592, 0.796], [5.989, 7.007, 6.099], [5.468, 1.812, 0.917], [3.302, 0.105, 2.984], [4.013, 3.339, 5.691], [5.215, 6.82, 8.642], [3.821, 5.996, 6.592], [7.735, 8.157, 7.459], [10.261, 1.947, 7.468], [0.339, 9.329, 3.485], [7.21, 1.137, 6.181]], "Si": [[6.798, 1.189, 1.771], [2.996, 10.023, 1.592], [7.095, 9.828, 3.593], [8.774, 5.313, 4.758], [4.837, 3.17, 1.593], [2.39, 6.711, 6.74], [3.364, 6.626, 3.905], [9.275, 1.45, 3.291], [10.385, 5.496, 2.104], [0.293, 8.579, 2.082], [5.173, 8.486, 5.384], [8.581, 0.587, 5.508], [6.016, 5.476, 2.83], [8.223, 9.609, 7.961], [9.927, 3.03, 6.231], [1.416, 4.206, 7.928], [1.685, 7.066, 9.141], [3.009, 7.616, 1.106], [5.94, 8.294, 1.277], [4.385, 3.316, 7.254], [1.069, 4.833, 4.821], [10.683, 0.359, 7.344], [10.563, 9.331, 9.841], [4.28, 0.38, 6.872], [4.529, 0.967, 3.703], [1.997, 9.823, 7.754], [7.892, 3.935, 2.116], [0.513, 0.885, 1.08], [7.497, 9.924, 10.272], [5.256, 6.047, 7.28], [3.84, 3.84, 4.205], [10.66, 3.743, 0.145], [6.757, 1.389, 7.755], [7.545, 7.719, 5.901], [2.6, 5.191, 0.975], [7.531, 4.206, 7.683]]}}, "structure_relaxed_by_dft": {"cubic_cell_side_angstrom": 10.666, "positions_angstrom": {"Ca": [[0.049, 8.342, 5.372], [3.218, 1.863, 9.742], [1.413, 0.716, 4.31], [4.857, 8.908, 8.995], [8.816, 6.852, 10.108], [5.567, 5.341, 10.172]], "N": [[8.555, 4.174, 6.213], [2.875, 6.355, 2.253], [5.974, 0.36, 3.121], [1.867, 8.754, 1.522], [9.64, 1.858, 4.983], [6.924, 10.568, 8.599], [1.492, 5.866, 7.892], [0.089, 1.377, 2.565], [5.749, 4.417, 7.413], [10.28, 4.957, 3.848], [7.937, 2.303, 2.533], [8.527, 10.632, 3.906], [7.603, 5.11, 3.438], [3.336, 0.039, 8.213], [8.913, 9.345, 9.464], [0.683, 10.371, 8.79], [2.361, 8.116, 7.759], [6.205, 4.209, 1.619], [4.258, 8.894, 1.069], [6.663, 8.407, 10.471], [6.777, 8.953, 5.002], [9.228, 10.232, 6.749], [2.927, 3.454, 8.138], [7.699, 0.262, 0.815], [8.834, 6.884, 5.331], [9.21, 4.461, 1.093], [5.108, 1.757, 7.545], [10.133, 7.144, 1.862], [1.221, 10.398, 6.331], [2.801, 6.55, 10.415], [1.883, 6.4, 5.046], [0.968, 4.684, 1.153], [4.375, 2.592, 3.175], [0.7, 3.943, 6.257], [0.328, 7.728, 9.736], [4.005, 8.078, 4.323], [4.618, 5.307, 3.87], [3.679, 3.923, 0.636]], "O": [[5.702, 6.682, 1.713], [4.026, 0.72, 5.256], [7.79, 5.269, 8.84], [4.884, 9.455, 6.649], [0.315, 4.041, 9.211], [2.205, 4.011, 3.942], [7.572, 2.669, 8.3], [0.151, 2.09, 0.027], [10.528, 9.975, 0.766], [6.972, 8.674, 2.446], [2.177, 0.588, 0.779], [6.006, 6.963, 6.058], [5.459, 1.807, 0.901], [3.276, 0.118, 2.984], [3.965, 3.316, 5.686], [5.209, 6.819, 8.599], [3.822, 5.997, 6.554], [7.709, 8.139, 7.448], [10.219, 1.957, 7.468], [0.335, 9.32, 3.5], [7.201, 1.121, 6.172]], "Si": [[6.787, 1.189, 1.765], [2.979, 10.002, 1.597], [7.095, 9.804, 3.575], [8.765, 5.316, 4.744], [4.822, 3.166, 1.586], [2.381, 6.693, 6.718], [3.353, 6.609, 3.896], [9.265, 1.455, 3.282], [10.355, 5.495, 2.092], [0.275, 8.573, 2.089], [5.178, 8.461, 5.364], [8.573, 0.578, 5.496], [5.998, 5.465, 2.83], [8.207, 9.586, 7.953], [9.901, 3.034, 6.219], [1.404, 4.18, 7.916], [1.692, 7.047, 9.113], [2.998, 7.599, 1.111], [5.924, 8.277, 1.286], [4.363, 3.302, 7.243], [1.061, 4.832, 4.803], [10.666, 0.377, 7.346], [10.544, 9.309, 9.827], [4.291, 0.361, 6.871], [4.522, 0.957, 3.698], [2.001, 9.813, 7.744], [7.871, 3.938, 2.108], [0.504, 0.887, 1.067], [7.482, 9.898, 10.261], [5.255, 6.027, 7.246], [3.824, 3.826, 4.198], [10.614, 3.736, 0.135], [6.748, 1.386, 7.746], [7.551, 7.704, 5.886], [2.589, 5.178, 0.968], [7.511, 4.201, 7.668]]}}, "run_times": ["melt and quench on the learned potential PET-MAD-S 1.6 (with VASP's single points, to correct its pressure), 6 runs (97 to 101 atoms): 4,890 to 7,590 s each on 4 vCPUs (AMD EPYC, Intel Xeon).", "r²SCAN+rVV10 relaxation in VASP, 6 runs (97 to 101 atoms): 204 to 610 s each on 16 vCPUs (AMD EPYC, Intel Xeon).", "r²SCAN response to a field in VASP, 4 runs (97 to 101 atoms): 793 to 1,338 s each on 16 vCPUs (AMD EPYC, Intel Xeon).", "r²SCAN+rVV10 force constants in VASP, 4 runs (97 to 101 atoms): 364 to 515 s each on 16 vCPUs (AMD EPYC, Intel Xeon).", "r²SCAN+rVV10 elastic constants in VASP, 6 runs (97 to 101 atoms): 708 to 874 s each on 16 vCPUs (AMD EPYC).", "HSE06 levels in VASP, 4 runs (97 to 101 atoms): 126 to 147 s each on 16 vCPUs (AMD EPYC, Intel Xeon).", "r²SCAN optical spectrum in VASP, 4 runs (97 to 101 atoms): 318 to 595 s each on 16 vCPUs (AMD EPYC, Intel Xeon)."]}